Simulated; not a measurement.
{"material": "amorphous SiO₂/largely crystalline HfO₂ with an oxide layer of Li", "family": "dipole layers between amorphous silica and largely crystalline hafnia", "design": {"dopant": "Li", "codopant": null, "share": 50}, "added_cations_1e14_per_cm2": {"Li": 7.26}, "method": "Learned potentials made this structure. NEP89 quenched the two films, and PET-MAD relaxed them, and then, with every mass set to 25 u, melted the middle of the stack at 5000 K, held it at 3200 K for 4.5 ps, cooled it to 1400 K in 9 ps and then to 100 K, and relaxed it. r²SCAN at 500 eV (PAW, Γ point, dipole correction) then relaxed it for up to 12 steps, towards 0.12 eV/Å. Atoms tagged 0 stayed where the potentials put them, and those tagged 2 moved as one body. The undoped stacks' and crystalline oxides' values were calculated beforehand in the DFT code, with the same PAW files. A threshold shift is the vacuum step of a blank, which is the same stack with a layer of HfO₂, less this stack's.", "check_against_measurements": "This method missed its check: for six elements, differences between mean shifts were 0.32 V off, where 0.25 was allowed and predicting no change gives 0.44. That supports a large change's direction, and not its size. The other quantities are unchecked. No measured shift was compared for Li.", "limits": "There is no silicon channel, gate metal or fixed charge, and the layer was put at the interface by hand. The potentials have no explicit long-range electrostatics. PET-MAD's energies favour large dipoles more than r²SCAN's do, so it probably exaggerates differences between layers. The slab's free faces can set its gap. The melt's height is fixed by an assumed volume for each oxide, which the added thickness mostly repeats.", "note": "This is one small glass. Its step scatters from glass to glass by 0.6 to 1.2 V, depending on the layer, so only the mean of many is a prediction. A state's shares are as the DFT code divides it among the atoms, and another division would give other shares.", "zero_of_the_shifts": "The blank only adds HfO₂ to HfO₂, which should shift nothing, yet its vacuum step lies 0.26 ± 0.05 V from that of the stack with no layer, for an unknown cause. So the zero of these shifts is unsure by about that much, and those from the blank were mostly more negative than the measured ones.", "threshold_shift_of_all_cells_V": {"mean": -0.852, "standard_error": 0.079, "cells": 126, "mean_from_the_stack_with_no_layer": -0.586}, "r2SCAN": {"vacuum_step_hafnia_less_silica_eV": -0.426, "slab_gap_eV": 3.943, "highest_filled_state_shares": {"O": 0.93, "Si": 0.05, "Hf": 0.0, "Li": 0.02}, "lowest_empty_state_shares": {"O": 0.45, "Si": 0.03, "Hf": 0.48, "Li": 0.04}, "threshold_shift_V": -0.745, "largest_force_left_eV_per_angstrom": 0.064, "dopants": {"Li": {"effective_coordination_number": 2.88, "oxygen_bond_angstrom": 1.944, "share_of_its_oxygens_on_Si": 0.62, "share_of_its_oxygens_on_Hf": 0.48}}, "Si_O_Si_bridges": 43, "oxygens_on_one_Si": 10, "O_O_bonds": 0}, "structure_from_the_learned_potentials": {"cell_angstrom": [10.5, 10.5, 27.0], "elements": "O O O O O Si Si O O O O O O O Si O O Si O O O Si Si Si Si O O Si O O O Si O Si O O O O O O O Si O O O Si O Si O O Si Si O O Si O Si O O Si Si O O O Si O Si O O Si O Si Hf Hf Hf Hf Hf O O O O Hf O O Hf O Hf Hf Hf O O O O Hf O Hf O O O O O O O O O O O O O O O Hf Hf O Hf O Hf O O O Hf O Hf O O O O Hf O Hf O Hf Hf Hf O O O O O O O O O Hf Li Li O O Li Li Li O O Li Li Li", "tags": "111011110011111000011110100010110000011011011000010000010010110001100001212121212122212122111222111222212211211212212212111122111111212212212211111111111111", "positions_angstrom": [[0.624, 7.646, 12.479], [2.14, 7.536, 10.238], [2.151, 4.6, 9.764], [6.349, 4.383, 5.497], [6.783, 9.146, 8.849], [2.067, 7.297, 11.854], [1.729, 4.415, 11.29], [6.897, 8.462, 11.426], [3.03, 7.819, 5.849], [0.044, 4.913, 8.227], [10.497, 0.201, 9.847], [7.951, 3.568, 11.819], [7.986, 0.193, 10.702], [6.638, 5.883, 11.88], [9.867, 8.342, 13.244], [4.617, 9.996, 6.018], [5.6, 1.878, 5.503], [1.66, 4.864, 8.284], [2.139, 3.711, 7.251], [2.223, 5.674, 12.171], [8.521, 7.406, 13.082], [6.646, 4.367, 12.423], [2.458, 8.824, 9.247], [7.954, 4.515, 5.761], [6.974, 7.311, 12.576], [3.749, 8.804, 8.198], [10.024, 2.492, 7.183], [2.183, 3.877, 5.63], [6.552, 3.022, 9.539], [4.959, 3.397, 7.576], [9.738, 9.774, 12.418], [9.406, 3.253, 11.207], [3.728, 3.622, 5.2], [8.817, 10.15, 5.897], [9.662, 0.844, 5.166], [1.021, 2.878, 5.035], [1.15, 9.013, 8.196], [5.305, 3.487, 12.039], [6.515, 6.53, 9.066], [2.187, 6.271, 7.688], [0.133, 4.253, 11.555], [3.913, 2.858, 12.622], [5.723, 0.973, 7.976], [9.186, 8.619, 9.674], [3.932, 1.259, 12.878], [6.803, 7.678, 8.048], [1.872, 5.429, 5.222], [10.202, 9.527, 8.68], [5.679, 7.827, 6.879], [3.532, 3.515, 14.07], [5.149, 3.364, 5.949], [10.038, 2.383, 5.555], [9.385, 9.998, 7.398], [8.171, 4.303, 7.376], [5.798, 0.552, 6.394], [4.163, 1.837, 9.728], [9.48, 3.697, 8.125], [8.848, 3.365, 5.015], [9.81, 1.794, 11.808], [4.233, 8.568, 6.684], [7.684, 9.136, 10.171], [9.273, 3.137, 9.61], [7.244, 10.468, 6.014], [8.555, 5.945, 5.244], [9.135, 7.288, 5.964], [2.54, 3.091, 11.726], [5.324, 2.375, 8.796], [8.223, 7.359, 7.323], [0.26, 7.228, 6.142], [1.817, 6.752, 6.177], [8.934, 8.699, 5.162], [9.568, 0.316, 11.197], [1.036, 1.335, 21.549], [4.921, 4.928, 17.936], [3.631, 3.085, 20.464], [9.748, 8.906, 16.783], [8.879, 6.585, 20.441], [9.754, 0.346, 16.272], [2.514, 4.834, 20.168], [7.835, 5.102, 16.33], [7.759, 4.836, 20.156], [6.505, 3.368, 15.672], [5.001, 3.089, 21.937], [7.444, 10.08, 21.974], [6.296, 1.334, 21.56], [10.249, 4.422, 14.941], [3.632, 6.587, 20.461], [9.664, 4.587, 16.87], [8.877, 10.085, 20.44], [2.188, 3.083, 21.985], [2.492, 6.56, 15.291], [1.476, 4.473, 16.871], [3.196, 9.779, 14.793], [6.296, 4.835, 21.557], [10.246, 3.085, 21.916], [1.04, 4.833, 21.551], [6.155, 3.191, 17.694], [7.725, 8.235, 16.636], [1.431, 2.262, 14.857], [5.041, 1.341, 19.979], [5.041, 8.335, 19.977], [7.445, 6.585, 21.972], [2.186, 6.586, 21.978], [4.181, 9.975, 18.311], [7.76, 8.334, 20.153], [10.288, 1.338, 19.959], [5.192, 5.161, 15.975], [9.175, 3.04, 18.149], [10.289, 8.339, 19.961], [1.257, 8.582, 17.168], [5.078, 1.868, 15.667], [6.297, 8.333, 21.556], [6.668, 6.69, 15.933], [7.444, 3.086, 21.974], [1.04, 8.336, 21.548], [3.393, 6.351, 18.271], [3.629, 10.088, 20.46], [5.0, 10.088, 21.932], [8.121, 2.27, 15.741], [2.185, 10.086, 21.981], [3.231, 1.298, 14.936], [10.188, 6.462, 17.37], [4.777, 1.473, 17.771], [6.802, 4.396, 13.99], [10.247, 6.586, 21.915], [5.0, 6.587, 21.937], [3.713, 3.216, 18.362], [5.86, 8.797, 17.985], [10.083, 8.525, 14.802], [3.84, 7.962, 14.608], [5.973, 7.466, 13.899], [1.68, 4.234, 14.92], [8.877, 3.086, 20.441], [1.738, 6.682, 17.191], [2.513, 1.338, 20.166], [10.288, 4.834, 19.963], [6.527, 0.271, 17.608], [2.515, 8.339, 20.168], [5.039, 4.84, 19.978], [2.911, 1.213, 16.907], [10.244, 10.091, 21.914], [7.76, 1.335, 20.162], [5.01, 8.163, 16.25], [8.415, 1.228, 17.496], [6.615, 4.772, 8.84], [2.55, 9.906, 17.27], [6.143, 6.647, 17.966], [3.275, 8.051, 12.618], [2.55, 1.392, 10.288], [10.005, 1.694, 14.985], [4.451, 0.008, 9.168], [8.922, 9.952, 18.383], [2.82, 10.019, 10.243], [1.982, 2.672, 17.757], [6.851, 1.943, 10.919], [3.466, 10.009, 12.04]]}, "structure_after_r2SCAN": {"cell_angstrom": [10.5, 10.5, 27.0], "elements": "O O O O O Si Si O O O O O O O Si O O Si O O O Si Si Si Si O O Si O O O Si O Si O O O O O O O Si O O O Si O Si O O Si Si O O Si O Si O O Si Si O O O Si O Si O O Si O Si Hf Hf Hf Hf Hf O O O O Hf O O Hf O Hf Hf Hf O O O O Hf O Hf O O O O O O O O O O O O O O O Hf Hf O Hf O Hf O O O Hf O Hf O O O O Hf O Hf O Hf Hf Hf O O O O O O O O O Hf Li Li O O Li Li Li O O Li Li Li", "tags": "111011110011111000011110100010110000011011011000010000010010110001100001212121212122212122111222111222212211211212212212111122111111212212212211111111111111", "positions_angstrom": [[0.816, 7.65, 12.414], [2.317, 7.583, 10.256], [2.224, 4.59, 9.738], [6.349, 4.383, 5.497], [6.814, 9.145, 8.864], [2.299, 7.339, 11.876], [1.921, 4.448, 11.299], [7.043, 8.5, 11.448], [3.03, 7.819, 5.849], [0.044, 4.913, 8.227], [10.535, 0.204, 9.811], [8.155, 3.586, 11.716], [8.082, 0.221, 10.708], [6.915, 5.934, 11.835], [10.118, 8.368, 13.226], [4.617, 9.996, 6.018], [5.6, 1.878, 5.503], [1.66, 4.864, 8.284], [2.139, 3.711, 7.251], [2.462, 5.71, 12.15], [8.747, 7.453, 13.127], [6.894, 4.41, 12.344], [2.479, 8.875, 9.253], [7.954, 4.515, 5.761], [7.222, 7.342, 12.562], [3.749, 8.804, 8.198], [10.024, 2.492, 7.183], [2.183, 3.877, 5.63], [6.736, 3.018, 9.398], [4.959, 3.397, 7.576], [9.898, 9.775, 12.388], [9.621, 3.244, 11.181], [3.728, 3.622, 5.2], [8.817, 10.15, 5.897], [9.662, 0.844, 5.166], [1.021, 2.878, 5.035], [1.15, 9.013, 8.196], [5.572, 3.555, 11.886], [6.498, 6.532, 9.059], [2.187, 6.271, 7.688], [0.331, 4.245, 11.554], [4.21, 2.927, 12.544], [5.723, 0.973, 7.976], [9.221, 8.604, 9.663], [4.254, 1.342, 12.844], [6.803, 7.678, 8.048], [1.872, 5.429, 5.222], [10.202, 9.527, 8.68], [5.679, 7.827, 6.879], [4.007, 3.654, 13.989], [5.149, 3.364, 5.949], [10.038, 2.383, 5.555], [9.385, 9.998, 7.398], [8.171, 4.303, 7.376], [5.798, 0.552, 6.394], [4.354, 1.885, 9.831], [9.48, 3.697, 8.125], [8.848, 3.365, 5.015], [9.99, 1.789, 11.808], [4.233, 8.568, 6.684], [7.753, 9.173, 10.164], [9.45, 3.074, 9.596], [7.244, 10.468, 6.014], [8.555, 5.945, 5.244], [9.135, 7.288, 5.964], [2.772, 3.151, 11.744], [5.429, 2.395, 8.786], [8.223, 7.359, 7.323], [0.26, 7.228, 6.142], [1.817, 6.752, 6.177], [8.934, 8.699, 5.162], [9.672, 0.326, 11.194], [1.857, 1.516, 21.558], [5.57, 5.09, 17.952], [4.452, 3.266, 20.474], [10.334, 9.047, 16.738], [9.7, 6.766, 20.45], [10.297, 0.454, 16.166], [3.335, 5.015, 20.178], [8.436, 5.3, 16.17], [8.58, 5.017, 20.166], [7.133, 3.521, 15.672], [5.822, 3.27, 21.947], [8.264, 10.26, 21.984], [7.116, 1.514, 21.57], [10.872, 4.633, 14.894], [4.452, 6.768, 20.471], [10.232, 4.721, 16.818], [9.698, 10.266, 20.449], [3.009, 3.264, 21.995], [3.032, 6.622, 15.372], [2.019, 4.607, 16.927], [3.743, 9.928, 14.793], [7.117, 5.016, 21.567], [11.067, 3.266, 21.925], [1.861, 5.013, 21.56], [6.819, 3.357, 17.684], [8.277, 8.431, 16.634], [2.01, 2.413, 14.967], [5.862, 1.522, 19.988], [5.862, 8.516, 19.987], [8.266, 6.766, 21.981], [3.007, 6.766, 21.987], [4.879, 10.152, 18.328], [8.581, 8.515, 20.163], [11.109, 1.519, 19.969], [5.807, 5.298, 15.991], [9.862, 3.202, 18.16], [11.11, 8.52, 19.97], [1.854, 8.677, 17.089], [5.679, 2.031, 15.653], [7.118, 8.513, 21.565], [7.215, 6.866, 15.903], [8.265, 3.267, 21.983], [1.861, 8.517, 21.558], [4.043, 6.508, 18.268], [4.45, 10.269, 20.47], [5.821, 10.269, 21.942], [8.83, 2.537, 15.77], [3.006, 10.266, 21.991], [3.794, 1.442, 14.987], [10.723, 6.579, 17.424], [5.444, 1.636, 17.765], [7.108, 4.379, 13.894], [11.068, 6.767, 21.925], [5.821, 6.768, 21.947], [4.4, 3.379, 18.368], [6.524, 8.956, 17.937], [10.464, 8.564, 14.754], [4.294, 8.08, 14.646], [6.254, 7.508, 13.883], [2.276, 4.41, 14.968], [9.698, 3.267, 20.45], [2.299, 6.77, 17.29], [3.334, 1.518, 20.175], [11.109, 5.014, 19.972], [7.212, 0.455, 17.575], [3.336, 8.52, 20.177], [5.86, 5.021, 19.987], [3.549, 1.35, 16.96], [11.065, 10.272, 21.924], [8.58, 1.515, 20.172], [5.553, 8.316, 16.244], [9.085, 1.385, 17.498], [6.65, 4.793, 8.793], [3.162, 10.033, 17.375], [6.782, 6.812, 17.928], [3.468, 8.106, 12.686], [2.698, 1.479, 10.316], [10.604, 1.857, 14.967], [4.526, 0.031, 9.232], [9.669, 10.137, 18.374], [2.859, 10.099, 10.218], [2.616, 2.826, 17.853], [6.971, 2.05, 10.89], [3.617, 10.086, 12.094]]}, "run_times": ["melt and quench of 2 cells with the learned potential PET-MAD, 64 runs (156 atoms): 1,979 to 5,468 s each on 4 vCPUs (AMD EPYC, Intel Xeon).", "r²SCAN relaxation, 126 runs (156 atoms): 79 to 797 s each on 16 vCPUs (AMD EPYC, Intel Xeon).", "HSE06 single point, 4 runs (156 atoms): 360 to 636 s each on 16 vCPUs (AMD EPYC, Intel Xeon)."]}